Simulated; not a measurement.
{"formula": "CaSnS2", "space_group": "P2_1/c", "property": "electric field gradients and quadrupole couplings", "method": {"name": "r²SCAN", "program": "dft", "known_error": "In our tests on 74 crystals, 83 quadrupole couplings of various elements lay typically 10% from the measured ones, and within 25% four times in five, though small ones can be far off."}, "notes": ["The gradients are for atoms at rest. Vzz is the tensor's principal value of largest size. A coupling is the size of eQVzz/h, for the isotope's tabulated quadrupole moment Q (Stone, IAEA, INDC(NDS)-0833, 2021). A site's number counts its element's sites in the structure's order.", "Spin–orbit coupling is left out, which can move the gradients at and beside Sn. In our tests it moved some heavy elements' by next to nothing, and Bi's in Bi₂Se₃ by over half."], "structure": {"cell": {"a": 5.816, "b": 11.506, "c": 5.811, "beta": 93.58}, "sites": [["Ca", "4e", 0.0191, 0.1267, 0.2676], ["Sn", "4e", 0.5068, 0.1244, 0.7915], ["S", "4e", 0.0538, 0.1234, 0.7664], ["S", "4e", 0.4802, 0.6474, 0.1575]], "relaxed_in": "r²SCAN", "starting_structure": "a calculated one from the Open Quantum Materials Database"}, "values": {"sites": {"Ca": {"Vzz_1e21_V_per_m2": 1.08, "asymmetry": 0.35, "isotope": "43Ca", "quadrupole_coupling_size_MHz": 1.07, "highest_NQR_line_MHz": 0.226}, "Sn": {"Vzz_1e21_V_per_m2": -11.3, "asymmetry": 0.12}, "S1": {"Vzz_1e21_V_per_m2": 6.03, "asymmetry": 0.16, "Vzz_axis": "along a (towards a neighbouring Sn)", "isotope": "33S", "quadrupole_coupling_size_MHz": 10.1, "highest_NQR_line_MHz": 5.08}, "S2": {"Vzz_1e21_V_per_m2": -5.71, "asymmetry": 0.59, "Vzz_axis": "towards a neighbouring Ca", "isotope": "33S", "quadrupole_coupling_size_MHz": 9.58, "highest_NQR_line_MHz": 5.07}}}, "ground_state": {"method": "r²SCAN", "program": "dft", "energy_above_hull_meV_per_atom": 41, "magnetic_order": "none"}, "notes_on_the_results": {"notes": ["By Löwdin's projections, S1's p orbital along the axis of Vzz holds 1.48 electrons, and the two across it 1.70 each on average; S2's p orbital along the axis of Vzz holds 1.73 electrons, and the two across it 1.51 each on average. These counts move charge from anions to cations, so they compare only between sites with like neighbours, and to about 0.03 electron. In our tests such counts followed large changes of a gradient, but not always those of about 10%.", "The remaining notes are on the crystal's structure and ground state.", "At its size, the gap in r²SCAN is typically 20 to 40% too narrow, by our tests, and can be under half the real one."]}, "run_times": {"this_property": ["r²SCAN single point with electric field gradients (16 atoms, 100 k-points): 7 s on 16 vCPUs (AMD EPYC).", "r²SCAN single point (16 atoms, 100 k-points): 9 s on 16 vCPUs (AMD EPYC).", "Together these used 4.3 vCPU-minutes."]}}